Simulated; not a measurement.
{"formula": "Mg14ZnFeO16", "space_group": "Pmmm", "property": "magnetic ordering temperature, exchange couplings and magnons", "method": {"name": "r²SCAN linear response, with a classical Monte Carlo", "program": "The DFT code and UppASD 6.0.2"}, "notes": ["The spins are turned slightly, with all the electrons free to relax, and the energy is mapped on E = −Σ J e·e over pairs of unit vectors, so a positive J favours parallel spins.", "The magnons are from linear spin-wave theory without anisotropy.", "The response leaves out the U with which the crystal was relaxed.", "The Curie–Weiss temperature is much rougher than an ordering temperature, and can have the wrong sign where couplings compete.", "A coupling's neighbours are the number of such pairs that an atom of its first site has, on average.", "With the same couplings, quantum spins S would have mean-field and Curie–Weiss temperatures (S + 1)/S times as large as these classical ones.", "The remaining notes are on the crystal's structure and ground state.", "In our tests on oxides, the gap in r²SCAN with a U missed measured ones by 0.5 eV on average, and was about as often too wide as too narrow.", "r²SCAN+U can choose the wrong magnetic order, or give one to a crystal that really has none."], "caution": "Some of these results are doubtful; see the notes after them.", "values": {"neel_temperature_K": null, "mean_field_temperature_K": 208, "curie_weiss_temperature_K": -197, "model_keeps_the_order": true, "magnon_bandwidth_meV": 28, "fastest_magnon_speed_km_per_s": 18, "slowest_magnon_speed_km_per_s": 0.65, "mean_spins_with_what_they_induce_μB": {"Fe": 3.95}, "chief_couplings": [{"pair": "Fe–Fe", "distance_Å": 4.21, "neighbours": 2, "spins": "opposed", "J_meV": -26.1}, {"pair": "Fe–Fe", "distance_Å": 8.41, "neighbours": 2, "spins": "parallel", "J_meV": 0.7}, {"pair": "Fe–Fe", "distance_Å": 8.45, "neighbours": 2, "spins": "parallel", "J_meV": 0.06}, {"pair": "Fe–Fe", "distance_Å": 8.45, "neighbours": 2, "spins": "parallel", "J_meV": 0.0}]}, "structure": {"cell": {"a": 4.205, "b": 8.451, "c": 8.458}, "sites": [["Mg", "1a", 0, 0, 0], ["Mg", "1e", 0, 0.5, 0], ["Mg", "2o", 0.5, 0.2495, 0], ["Mg", "2p", 0.5, 0.2471, 0.5], ["Mg", "2s", 0.5, 0, 0.2496], ["Mg", "2t", 0.5, 0.5, 0.2474], ["Mg", "4u", 0, 0.2499, 0.25], ["Zn", "1c", 0, 0, 0.5], ["Fe", "1g", 0, 0.5, 0.5], ["O", "1b", 0.5, 0, 0], ["O", "1d", 0.5, 0, 0.5], ["O", "1f", 0.5, 0.5, 0], ["O", "1h", 0.5, 0.5, 0.5], ["O", "2m", 0, 0.2496, 0], ["O", "2n", 0, 0.2462, 0.5], ["O", "2q", 0, 0, 0.2456], ["O", "2r", 0, 0.5, 0.2438], ["O", "4v", 0.5, 0.2503, 0.251]], "relaxed_in": "r²SCAN+U (U = 2.5 eV on Fe)", "starting_structure": "a calculated one from the Materials Project"}, "ground_state": {"method": "r²SCAN+U", "program": "dft", "energy_above_hull_meV_per_atom": 10, "magnetic_order": "antiferromagnetic"}, "notes_on_the_results": {"notes": ["In this calculation it is an insulator.", "All of one atom's couplings add up to: Fe +53.8 meV. In such a sum each counts as positive where it favours this order. The model fades them out between 7 and 14 Å, and each sum is of the faded ones, though the chief couplings are given whole. In the model, parallel spins lie 52 meV per spin above this order, with the structure held.", "In the model this order is stable against every small turn, so no spiral, canting or other order lies lower.", "In a classical Monte Carlo (UppASD) it orders at 19 K, against 208 K in mean field. Its couplings of over a twentieth of the strongest join the spins only into chains. The Monte Carlo's figure then rests on what little holds the order together, and on the shape of the sample that was simulated, so it isn't given as a value. Whether and where the real crystal orders would also depend on quantum fluctuations and on the anisotropy, which is left out.", "The response is on a k-mesh of 36 points, with a smearing of 0.05 eV.", "For Cr, Mn, Fe and Ni, r²SCAN's couplings are usually too strong (judging by Alaei et al., arXiv:2504.15764). Classical spins order too low, which partly hides that in the temperature.", "The remaining notes are on the crystal's structure and ground state.", "The lowest calculated mixture of competing phases rests on the fitted energy of Fe, with which that metal's compounds are usually off by 0.1 eV for each of its atoms, and seldom by over 0.3. Alloys and other metal-rich compounds of Fe are left out in r²SCAN+U, and one of them might lower the mixture.", "The electrons with a U may settle in several states, and the search for others didn't end, so a lower one may have been missed."]}, "run_times": {"this_property": ["r²SCAN single point (64 atoms, 36 k-points, spin-polarised, light settings): 53 s on 16 vCPUs (AMD EPYC).", "r²SCAN single point with exchange couplings (64 atoms, 36 k-points, spin-polarised): 4.1 min on 16 vCPUs (Intel Xeon).", "UppASD, classical Heisenberg Monte Carlo temperature scan with the model's ground state and spin waves (2 spins and 38 couplings per cell, supercells of some thousands of spins): 2.5 min on 2 vCPUs (AMD EPYC).", "Together these used 84 vCPU-minutes."]}}